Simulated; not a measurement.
{"formula": "C7H5FeNO5", "space_group": "P2_1/c", "property": "orbital make-up of the electronic states", "method": {"name": "r²SCAN+rVV10, with Löwdin's projections of the states", "program": "our DFT code", "known_error": "In our tests on 61 crystals, our DFT code and VASP agreed within 0.05 eV on a centre and 1 point on a share nine times in ten, but another choice of orbitals often changes a share by 10 to 60% of itself, and typically moves a centre by 0.1 eV, or by 0.3 for an early metal's d and 0.7 for a metal's p."}, "notes": ["Our DFT code projects the states on free atoms' orbitals, made orthogonal by Löwdin's method, and our own script averages over energy, so counts and shares are approximate.", "A shell's centre is the mean energy of the middle 80% of its filled states, over all its element's atoms, and its marks are the means around their 10% and 90% points. Its count includes its share of the bonds, so a formally empty shell has one too.", "Energies are from the valence-band top, and states are counted down to −12 eV. A shell may have gaps between its marks, so its centre is a mean and needn't be a level. Weight in a distant band can pull a mark far out, and the centre too.", "The shares of the highest filled and the lowest empty state are means over any states that are degenerate with them. Those within 0.3 eV can differ, since a flatter band nearby can outweigh that state.", "The rest of the states lies in shells that aren't named, such as most elements' outer s, or in no orbital, as between the atoms. Most metals' empty p shells aren't projected on, so their neighbours' counts and shares take in part of that weight.", "The remaining notes are on the crystal's structure and ground state.", "Without a U, the gap in r²SCAN+rVV10 of a compound with moments on an open d shell can be several times too narrow.", "r²SCAN+rVV10 can choose the wrong magnetic order, or give one to a crystal that really has none."], "caution": "Some of these results are doubtful; see the notes after them.", "structure": {"cell": {"a": 8.42, "b": 10.546, "c": 8.175, "beta": 94.33}, "sites": [["N", "4e", 0.1429, 0.0659, 0.2974], ["H", "4e", 0.0119, 0.738, 0.9075], ["H", "4e", 0.0195, 0.5356, 0.6141], ["H", "4e", 0.2655, 0.6868, 0.0806], ["H", "4e", 0.4494, 0.6399, 0.8538], ["H", "4e", 0.4831, 0.663, 0.6742], ["Fe", "4e", 0.3662, 0.0778, 0.1996], ["C", "4e", 0.0116, 0.6816, 0.018], ["C", "4e", 0.0082, 0.0289, 0.2154], ["C", "4e", 0.1333, 0.1409, 0.4301], ["C", "4e", 0.1408, 0.5732, 0.2484], ["C", "4e", 0.1507, 0.6515, 0.1112], ["C", "4e", 0.2818, 0.5445, 0.3631], ["C", "4e", 0.2891, 0.1782, 0.5129], ["O", "4e", 0.2642, 0.0374, 0.9729], ["O", "4e", 0.2918, 0.2339, 0.6488], ["O", "4e", 0.4073, 0.6074, 0.3477], ["O", "4e", 0.4127, 0.6169, 0.7416], ["O", "4e", 0.4133, 0.1486, 0.4408]], "relaxed_in": "r²SCAN+rVV10", "starting_structure": "a measured one from the Crystallography Open Database"}, "values": {"filled_shells": {"N 2p": {"electrons_per_atom": 3.3, "centre_eV": -6.29, "lower_mark_eV": -10.1, "upper_mark_eV": -3.4}, "H 1s": {"electrons_per_atom": 0.5, "centre_eV": -8.33, "lower_mark_eV": -10.8, "upper_mark_eV": -5.3}, "Fe 3d": {"electrons_per_atom": 6.1, "centre_eV": -3.59, "lower_mark_eV": -6.7, "upper_mark_eV": -0.7}, "C 2p": {"electrons_per_atom": 2.3, "centre_eV": -7.06, "lower_mark_eV": -10.5, "upper_mark_eV": -3.6}, "O 2p": {"electrons_per_atom": 4.8, "centre_eV": -5.97, "lower_mark_eV": -9.9, "upper_mark_eV": -3.2}}, "shares_within_0.3_eV_of_the_valence_band_top_percent": {"Fe 3d": 74, "C 2p": 17, "O 2p": 5, "N 2p": 2, "the rest": 1}, "shares_within_0.3_eV_of_the_conduction_band_bottom_percent": {"C 2p": 54, "Fe 3d": 21, "O 2p": 16, "N 2p": 5, "H 1s": 1, "the rest": 3}, "shares_of_the_highest_filled_state_percent": {"Fe 3d": 77, "C 2p": 13, "O 2p": 7, "N 2p": 2, "the rest": 1}, "shares_of_the_lowest_empty_state_percent": {"C 2p": 44, "Fe 3d": 40, "O 2p": 12, "N 2p": 1, "the rest": 3}, "other_spins_edge_below_the_valence_band_top_eV": 1.37, "other_spins_edge_above_the_conduction_band_bottom_eV": 0.23, "top_and_bottom_have_opposite_spins": false}, "ground_state": {"method": "r²SCAN+rVV10", "program": "our DFT code", "energy_above_hull_meV_per_atom": 179, "magnetic_order": "ferromagnetic"}, "notes_on_the_results": {"notes": ["What a shell has below the lowest energy that is counted, as in the 2s bands of N, O and F, is left out, so its count can be short. That limit may run through a band here, so the marks and centres of N 2p, H 1s and C 2p may depend on it.", "The remaining notes are on the crystal's structure and ground state.", "Its volume ends 10% smaller than in the measured structure from which it began."]}, "run_times": {"this_property": ["Our DFT code, r²SCAN+rVV10 single point with density of states (76 atoms, 48 k-points, 294-point k-mesh for the density of states, spin-polarised): 12 min on 16 vCPUs (Intel Xeon)."]}}